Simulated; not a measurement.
{"formula": "Mn5Al8", "space_group": "I-43m", "property": "magnetic ground state among collinear orders", "method": {"name": "r²SCAN", "program": "dft", "known_error": "On metals of V to Ni other than oxides and halides in our tests, it told rightly whether a magnet has a net moment or is an antiferromagnet in 82 of 96, made strong magnets' net moments 14% too large on average, and gave moments to 13 of 22 that have no magnetic order. Its competing phases and elements may have used any of our builds. Put on one zero, their energies agreed within 0.13 meV per atom in nine of ten, but about one magnetic run in fifty ended in another state."}, "notes": ["The moments are spins alone, and a site's is that within a sphere whose radius is about 0.4 of its atom's shortest bond.", "A label such as Mn1 counts that element's sites, in the structure's order.", "Plain r²SCAN's moments in the antiferromagnetic metals that we tested were about right where the measured ones are large, but 1 to 2 μB too high where those are about 2 μB or less. Plain r²SCAN also gives moments, small or large, to many metals that have no magnetic order.", "r²SCAN's large moments on Mn made several metals' volumes over 5% too large in our tests."], "caution": "Some of these results are doubtful; see the notes after them.", "values": {"magnetic_order": "antiferromagnetic", "kind_of_order_is_decided_in_this_method": true, "net_moment_μB_per_formula_unit": 0.0, "site_moments_μB": {"Mn1": [2.73, -2.73], "Mn2": [3.21, -3.21], "Al1": [0.09, -0.09]}, "list_of_orders": [{"order": "the ground state's order (spins opposed in none of the Mn2–Mn2 pairs at 2.65 Å, none of the Mn1–Mn2 pairs at 2.75 Å and all at 4.13 Å)", "energy_meV_per_magnetic_atom": -50}, {"order": "parallel spins", "energy_meV_per_magnetic_atom": 0}, {"order": "spins opposed in 1/3 of the Mn2–Mn2 pairs at 2.65 Å, 1/3 of the Mn1–Mn2 pairs at 2.75 Å and 2/3 at 4.13 Å", "energy_meV_per_magnetic_atom": 27}, {"order": "spins opposed in all of the Mn2–Mn2 pairs at 2.65 Å, 1/4 of the Mn1–Mn2 pairs at 2.75 Å and 3/4 at 4.13 Å", "energy_meV_per_magnetic_atom": 77}]}, "structure": {"cell": {"a": 9.038}, "sites": [["Mn", "8c", 0.1737, 0.1737, 0.1737], ["Mn", "12e", 0.3536, 0, 0], ["Al", "8c", 0.3926, 0.3926, 0.3926], ["Al", "24g", 0.1869, 0.1869, 0.4678]], "relaxed_in": "r²SCAN", "starting_structure": "a calculated one from the Alexandria database"}, "ground_state": {"method": "r²SCAN", "program": "dft", "energy_above_hull_meV_per_atom": 11}, "notes_on_the_results": {"notes": ["By their coarse meshes of k-points, the list's energies can be several meV off.", "Spins are parallel out to 2.75 Å, and opposed in all of the Mn1–Mn2 pairs at 4.18 Å and in none of the Mn1–Mn1 pairs at 4.44 Å.", "This is the lowest state found from 46 collinear starts. The list's distances and energies, per Mn, are from rougher runs with fewer k-points, on the structure relaxed from parallel spins. With the two compared states relaxed and with the full k-points, this state lies 56 meV per Mn below parallel spins. The list leaves out further states, from +34 up."]}}